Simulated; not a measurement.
{"formula": "AgZr2TeO8", "space_group": "C2/m", "property": "band gap and magnetic moments under pressure", "method": {"name": "r²SCAN, from cells of slightly less and more volume with the shape and atoms relaxed, at 0 K", "program": "dft", "known_error": "In our tests of r²SCAN on nine mostly stiff crystals without moments, the gap's dE/d ln V was on average 1.0 eV from the measured one and its dE/dP 7 meV per GPa, though a soft crystal's error per GPa can be many times that, and those tests say nothing of a magnet's slopes."}, "notes": ["The slopes leave out spin–orbit coupling, which can change them.", "The remaining notes are on the crystal's structure and ground state.", "r²SCAN can choose the wrong magnetic order, or give one to a crystal that really has none."], "caution": "The crystal's structure or ground state is in some doubt; see the notes after the results.", "structure": {"cell": {"a": 6.75, "b": 6.682, "c": 6.663, "beta": 91.51}, "sites": [["Ag", "2a", 0, 0, 0], ["Zr", "4i", 0.4961, 0, 0.2448], ["Te", "2c", 0, 0, 0.5], ["O", "4g", 0, 0.3131, 0], ["O", "4h", 0, 0.2904, 0.5], ["O", "4i", 0.1881, 0, 0.2861], ["O", "4i", 0.2029, 0, 0.7029]], "relaxed_in": "r²SCAN", "starting_structure": "a calculated one from the Alexandria database"}, "values": {"gap_slope_with_pressure_meV_per_GPa": null, "gap_slope_with_log_volume_eV": null, "least_direct_gap_slope_with_log_volume_eV": null, "log_moment_slope_with_log_volume": null, "hydrostatic_bulk_modulus_GPa": null}, "ground_state": {"method": "r²SCAN", "program": "dft", "energy_above_hull_meV_per_atom": 38, "band_gap_eV": 0.71, "band_gap_with_spin_orbit_eV": 0.7, "magnetic_order": "antiferromagnetic"}, "notes_on_the_results": {"notes": ["Under pressure the cell's shape doesn't follow smoothly, so the numbers that follow may be far off, and don't count as results. With 2% less and more volume (steps of 0.02 in ln V), and the shape and atoms relaxed, in the same magnetic order, the pressure changes by +3.93 and −3.55 GPa, which is a bulk modulus of 187 GPa. Each 1% of volume changes a by 0.37%, b by 0.42% and c by 0.21%, and the angles too. The r²SCAN gap changes by +34 meV when squeezed and by −31 meV when stretched, so dE/d ln V is −1.64 eV and dE/dP is 8.7 meV per GPa. The least direct gap changes by +17 meV when squeezed and by −14 meV when stretched, so its dE/d ln V is −0.78 eV and its dE/dP is 4.1 meV per GPa. The integral of the spin density's size, which is 0.08 μB per atom, changes by −0.79% when squeezed and by +0.94% when stretched, so d ln m/d ln V is 0.43.", "The remaining notes are on the crystal's structure and ground state.", "Without a U, the gap in r²SCAN of a compound with moments on an open d shell can be several times too narrow."]}, "run_times": {"this_property": ["r²SCAN relaxation in a fixed cell, 11 runs (24 atoms, 128 k-points, spin-polarised): from 33 s (1 step) to 61 s (5 steps) on 16 vCPUs (AMD EPYC), summing to 8.0 min.", "r²SCAN single point with band energies, 3 runs (24 atoms, 128 k-points, spin-polarised): from 33 s to 41 s (both of those: bands at 81 k-points) on 16 vCPUs (AMD EPYC), summing to 1.9 min.", "Together these used 2.6 vCPU-hours."]}}